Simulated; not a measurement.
{"formula": "Cr2O5", "space_group": "Cmcm", "property": "Bader charges", "method": {"name": "r²SCAN+U+rVV10 (U = 1 eV on Cr), with Bader's analysis of the density", "program": "our DFT code", "known_error": "In our tests on over 100 crystals, our DFT code's and VASP's mean charges of an element differed by 0.01 e in the median, and by about 0.3 e at most, in perchlorates, where our DFT code's match a calculation with all the electrons."}, "notes": ["Sites are numbered by element in the order of the structure's list, and are given only where an element's atoms differ by 0.05 e or more.", "A Bader charge is not an oxidation state: in a salt it's usually smaller, and in an alloy it also counts how the atoms share the space.", "Our own script averages the atoms' charges, and gives any maximum of the density on a bond between two like atoms of a non-metal or metalloid to those atoms.", "The remaining notes are on the crystal's structure and ground state.", "In our tests on oxides, the gap in r²SCAN with a U missed measured ones by 0.5 eV on average, and was about as often too wide as too narrow.", "r²SCAN+U+rVV10 can choose the wrong magnetic order, or give one to a crystal that really has none."], "caution": "The crystal's structure or ground state is in some doubt; see the notes after the results.", "structure": {"cell": {"a": 3.578, "b": 9.992, "c": 10.812}, "sites": [["Cr", "8f", 0, 0.2014, 0.1006], ["O", "4c", 0, 0.2732, 0.25], ["O", "8f", 0, 0.048, 0.1157], ["O", "8f", 0, 0.2506, 0.5692]], "relaxed_in": "r²SCAN+U+rVV10 (U = 1 eV on Cr)", "starting_structure": "a calculated one from the Alexandria database"}, "values": {"mean_charges_e": {"Cr": 2.14, "O": -0.86}, "charges_of_unlike_sites_e": {"O1": -0.95, "O2": -0.61, "O3": -1.06}, "mean_basin_volumes_Å3": {"Cr": 7.3, "O": 16.0}}, "ground_state": {"method": "r²SCAN+U+rVV10", "program": "our DFT code", "energy_above_hull_meV_per_atom": 142, "magnetic_order": "antiferromagnetic"}, "notes_on_the_results": {"notes": ["The basins leave out 2% of the cell, where the density is under 0.001 electrons per bohr³.", "The remaining notes are on the crystal's structure and ground state.", "The crystal's relaxation moved far from the starting structure.", "Another structure of this formula, one from the Materials Project in space group Pmmn, lies 30 meV per atom below the crystal."]}, "run_times": {"this_property": ["Our DFT code, r²SCAN+U+rVV10 single point with Bader charges (14 atoms, 192 k-points, spin-polarised): 32 s on 16 vCPUs (AMD EPYC)."]}}